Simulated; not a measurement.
{"formula": "C16H12O", "space_group": "P-1", "property": "spin–orbit splittings at the band edges", "method": {"name": "r²SCAN with spin–orbit coupling", "program": "dft", "known_error": "In our tests on 11 semiconductors with no atom heavier than tellurium, r²SCAN's split-off energies were typically 5% under the measured ones (in Carrier and Wei, arXiv:cond-mat/0403409), while its gaps are usually too narrow, and its spin splittings have had only one test against measurement (Sakano et al., arXiv:1205.3005)."}, "notes": ["The bands, and so the gap, were made self-consistent with spin–orbit coupling, with no atom moved.", "The crystal has an inversion, which with time reversal keeps every level twofold, so no band's spins are split.", "Coordinates of k are in the reciprocal axes of the conventional cell.", "The remaining notes are on the crystal's structure and ground state.", "In a crystal of molecules, the gap in r²SCAN+rVV10 was typically 35 to 45% narrower than by G₀W₀ in our tests."], "values": {"r²SCAN_gap_without_the_coupling_eV": 3.08, "r²SCAN_gap_with_the_coupling_eV": 3.08, "valence_top_at": "zone-boundary point k = (0.5, 0, 0.5)", "conduction_bottom_at": "near k = (0.52, 0.13, 0.17)", "valence_spin_splitting_meV": 0, "valence_spin_splitting_coefficient_α_eV_Å": 0, "conduction_spin_splitting_meV": 0, "conduction_spin_splitting_coefficient_α_eV_Å": 0}, "structure": {"cell": {"a": 7.79, "b": 7.916, "c": 9.545, "alpha": 84.08, "beta": 68.08, "gamma": 75.7}, "sites": [["C", "2i", 0.0091, 0.2778, 0.1151], ["C", "2i", 0.0238, 0.2592, 0.3655], ["C", "2i", 0.0891, 0.3138, 0.2135], ["C", "2i", 0.1195, 0.2819, 0.4648], ["C", "2i", 0.1268, 0.8255, 0.5835], ["C", "2i", 0.1366, 0.8116, 0.834], ["C", "2i", 0.2059, 0.8611, 0.6826], ["C", "2i", 0.2468, 0.4078, 0.158], ["C", "2i", 0.2846, 0.3316, 0.4124], ["C", "2i", 0.2969, 0.672, 0.1833], ["C", "2i", 0.3018, 0.847, 0.1613], ["C", "2i", 0.3777, 0.3774, 0.2495], ["C", "2i", 0.4275, 0.5526, 0.2328], ["C", "2i", 0.4236, 0.2192, 0.7618], ["C", "2i", 0.4333, 0.3943, 0.7377], ["C", "2i", 0.4453, 0.8987, 0.1885], ["H", "2i", 0.0611, 0.319, -0.0023], ["H", "2i", 0.0559, 0.2507, 0.5837], ["H", "2i", 0.179, 0.8665, 0.4661], ["H", "2i", 0.1953, 0.8408, 0.9128], ["H", "2i", 0.1978, 0.9406, 0.126], ["H", "2i", 0.3219, 0.9279, 0.6406], ["H", "2i", 0.3312, 0.3786, 0.0391], ["H", "2i", 0.312, 0.1761, 0.7434], ["H", "2i", 0.358, 0.3415, 0.487], ["H", "2i", 0.3315, 0.4872, 0.6992], ["H", "2i", 0.4538, 0.0341, 0.1696], ["H", "2i", 0.5054, 0.2766, 0.1966], ["O", "2i", 0.1682, 0.5992, 0.1614]], "relaxed_in": "r²SCAN+rVV10", "starting_structure": "a measured one from the Crystallography Open Database"}, "ground_state": {"method": "r²SCAN+rVV10", "program": "dft", "energy_above_hull_meV_per_atom": 192, "magnetic_order": "none"}, "notes_on_the_results": {"notes": ["Without the coupling, neither edge is a threefold level that lies clear of the other bands, so no split-off energy is given."]}, "run_times": {"this_property": ["r²SCAN single point, 2 runs (58 atoms): 8 s (3×3×3 k-mesh) and 11 s (80 k-points) on 16 vCPUs.", "r²SCAN single point with band energies, 3 runs (58 atoms, 3×3×3 k-mesh): from 11 s (bands at 30 k-points) to 27 s (bands at 108 k-points) on 16 vCPUs (Intel Xeon), summing to 61 s.", "r²SCAN+SOC single point with band energies (58 atoms, 3×3×3 k-mesh, with a search for the band edges over many further k-points): 27 s on 16 vCPUs (Intel Xeon).", "Together these used 29 vCPU-minutes."]}}